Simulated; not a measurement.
{"formula": "HfTeSe", "space_group": "C2/m", "property": "refractive index and optical absorption", "method": {"name": "r²SCAN+rVV10 by independent particles, moved to HSE06's gap, without excitons, local fields, phonons or spin–orbit coupling", "program": "dft", "known_error": "In our tests on 54 crystals with direct gaps over 1.2 eV, it missed the refractive index measured below the gap by 3% on average, while Abbe numbers were about a quarter too high, and absorption near the edge was often only half the measured."}, "notes": ["Local fields would lower the index and the absorption most for light polarised perpendicular to its layers. In our tests on four layered semiconductors, that index less the one within the layers was 0.2 to 0.6 too high, so a large birefringence may be half the real one, and a small one many times too small or of the wrong sign. If p, d or f levels of Te form a band edge, spin–orbit coupling mixes them, which can brighten a weak or forbidden transition, though not one that parity forbids, and can shrink the spread between polarisations."], "caution": "Some of these results are doubtful; see the notes after them.", "structure": {"cell": {"a": 14.508, "b": 3.871, "c": 6.683, "beta": 115.22}, "sites": [["Hf", "4i", 0.2502, 0, 0.2592], ["Te", "4i", 0.1137, 0, 0.7936], ["Se", "4i", 0.3649, 0, 0.6938]], "relaxed_in": "r²SCAN+rVV10", "starting_structure": "a calculated one from the Alexandria database"}, "values": {"refractive_index_at_long_wavelengths": 3.58, "electronic_permittivity": 12.9, "refractive_index_at_589_nm": 4.08, "refractive_index_at_589_nm_by_polarisation": {"along b": 4.19, "perpendicular to the bc plane": 3.19, "along c": 4.91}, "birefringence_at_long_wavelengths": 0.883, "birefringence_at_589_nm": 1.724, "abbe_number": null, "onset_of_direct_absorption_at_1_per_μm_eV": 1.1, "onset_above_band_gap_eV": 0.75, "onset_of_direct_absorption_at_10_per_μm_eV": 1.64, "direct_absorption_at_589_nm_per_μm": 61, "efficiency_of_an_ideal_solar_cell_0.5_μm_thick_by_direct_absorption_percent": 4.6}, "ground_state": {"method": "r²SCAN+rVV10", "program": "dft", "energy_above_hull_meV_per_atom": 4, "magnetic_order": "none"}, "notes_on_the_results": {"notes": ["Every transition is moved up by 0.26 eV, which makes the least direct gap 0.57 eV, as in HSE06. The band gap in HSE06 is 0.34 eV, and without phonons nothing is absorbed between the two.", "The transition across r²SCAN+rVV10's least direct gap, at Γ, is forbidden or nearly so: its Kane energy 2|p|²/m is under 0.01 eV. The first transition at that point whose mean Kane energy is 1 eV or more lies 0.71 eV higher.", "Direct absorption that is under 1 per μm, but can still matter in a thick piece, begins at the least direct gap of 0.57 eV.", "Some polarisation reaches 1 per μm at 0.96 eV, and at 1.60 eV all of them do, a spread of 0.64 eV. The first polarisation lies along b and the last nearly perpendicular to the bc plane, 90° apart.", "Up to 8 eV, the mean ε₂, smoothed, has peaks of 22 at 2.1 eV and 9.7 at 5.9 eV.", "Light of 589 nm lies above the direct gap, so the index there is the real part of a complex one, which we haven't tested and which can change fast with the wavelength. The mean index doesn't rise from 656 nm to 486, where it is 4.84 and 2.08, so it has no Abbe number.", "Sunlight (AM1.5G) offers 68.0 mA/cm² above the band gap of 0.34 eV, of which a film 500 nm thick on a mirror, with no reflection at its front, absorbs 47.9 by direct transitions. With only the radiative loss of a perfect absorber with that gap, a film's efficiency would be 4.6%.", "Spin–orbit coupling, which is left out, narrows the least direct gap by 0.18 eV, and may move the onsets by as much. A solar cell's efficiency could be far from this one.", "The onsets share the error of HSE06's gap. In our tests on 27 semiconductors to which it gave under 1 eV, HSE06 missed the measured gap by 0.2 eV on average.", "The remaining notes are on the crystal's structure and ground state.", "In r²SCAN+rVV10, a gap as narrow as this crystal's is often half the real one, or less."]}, "run_times": {"this_property": ["HSE06 single point with band energies, 4 runs (6 atoms, 80 k-points): from 30 s (bands at 5 k-points) to 38 s (bands at 6 k-points) on 16 vCPUs (AMD EPYC), summing to 2.3 min.", "r²SCAN+rVV10 single point with independent-particle optics, 2 runs (6 atoms, 384 k-points): 47 s (1 k-point for the optics, 19 empty bands) and 14 min (41 empty bands) on 4 vCPUs (AMD EPYC).", "Together these used 97 vCPU-minutes."]}}